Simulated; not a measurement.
{"formula": "SrAuSbTe3", "space_group": "P2_1/m", "property": "Mössbauer parameters", "of": {"nucleus": "197Au"}, "method": {"name": "r²SCAN+rVV10", "program": "dft", "known_error": "Those of linear gold(I) were 11 to 38% too small, and those of square-planar gold(III) up to 1.9 mm/s off, most of all where the measured one is near zero."}, "notes": ["Spin–orbit coupling is left out, which can move the gradients at and beside Au, Sb and Te. In our tests it moved some heavy elements' by next to nothing, and Bi's in Bi₂Se₃ by over half.", "The remaining notes are on the crystal's structure and ground state.", "Without spin–orbit coupling, a narrow gap in r²SCAN+rVV10 of a compound of Sb, Te, Hg or Tl can be too wide as well as too narrow.", "With spin–orbit coupling a gap in r²SCAN+rVV10 is usually too narrow, so it needn't be nearer the real one than the gap without."], "structure": {"cell": {"a": 8.84, "b": 4.407, "c": 9.753, "beta": 101.02}, "sites": [["Sr", "2e", 0.1704, 0.25, 0.2659], ["Au", "2e", 0.0691, 0.25, 0.5816], ["Sb", "2e", 0.6637, 0.25, 0.1462], ["Te", "2e", 0.1062, 0.25, 0.8808], ["Te", "2e", 0.5761, 0.25, 0.8344], ["Te", "2e", 0.7382, 0.25, 0.4718]], "relaxed_in": "r²SCAN+rVV10", "starting_structure": "a calculated one from the Alexandria database"}, "values": {"sites": {"Au": {"isomer_shift_mm_per_s": null, "quadrupole_splitting_mm_per_s": -0.61, "Vzz_1e21_V_per_m2": -5.28, "asymmetry": 0.76, "Vzz_axis": "along b"}}}, "ground_state": {"method": "r²SCAN+rVV10", "program": "dft", "energy_above_hull_meV_per_atom": 88, "magnetic_order": "none"}, "notes_on_the_results": {"notes": ["The parameters are for atoms at rest. Velocities are for the γ ray of 77.3 keV. The splitting has the sign of eQVzz, for the ground level's tabulated quadrupole moment Q of +547 mb (Stone, IAEA, INDC(NDS)-0833, 2021).", "At Au the isomer shift comes out as −0.89 mm/s.", "By Löwdin's projections in the DFT code, Au's d orbitals hold 9.78 electrons, and dxy + dx²−y² − (dxz + dyz)/2 − dz² is −0.01, with z along the axis of Vzz. These counts move charge from anions to cations, so they compare only between sites with like neighbours, and to about 0.03 electron. A positive imbalance makes Vzz more positive, but uneven p orbitals, which aren't counted, often outweigh it.", "The isomer shift is against a source in Pt, from the density at the nucleus by a straight line that is fitted to the measured shifts of 12 sites. It misses those by nearly a fifth of their range, so the shift isn't given as a value."]}, "run_times": {"this_property": ["r²SCAN+rVV10 single point with electric field gradients (12 atoms, 100 k-points): 60 s on 4 vCPUs (Intel Xeon).", "r²SCAN+rVV10 single point (12 atoms, 100 k-points): 14 s on 16 vCPUs (AMD EPYC).", "Together these used 7.7 vCPU-minutes."]}}